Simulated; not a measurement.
{"formula": "NaBaCr2F9", "space_group": "P2_1/c", "property": "band gap", "method": {"name": "HSE06, without phonons or spin–orbit coupling", "program": "dft", "known_error": "In our tests on 44 magnetic insulators of 3d metals, HSE06 missed the measured gap, mostly an edge of absorption, by 0.7 eV on average, and was usually too wide."}, "notes": ["HSE06's band edges were sought on its k-mesh, at points where the ground state's bands lie at or near their edges, and where its own levels pointed to a narrower gap. So a place that symmetry doesn't fix is usually taken from those bands, and is only rough.", "Excitations within a partly filled d shell can absorb light far below this gap.", "Coordinates of k are in the reciprocal axes of the conventional cell.", "The remaining notes are on the crystal's structure and ground state.", "r²SCAN+U can choose the wrong magnetic order, or give one to a crystal that really has none."], "caution": "The crystal's structure or ground state is in some doubt; see the notes after the results.", "values": {"band_gap_eV": 5.57, "gap_type": "indirect", "valence_top_at": "zone-boundary point k = (0.5, 0, 0)", "conduction_bottom_at": "near k = (0.27, 0, −0.36)", "least_direct_gap_eV": 5.61, "least_direct_gap_at": "near k = (0.25, 0, −0.19)", "sizes_of_the_largest_moments_within_atomic_spheres_μB": {"Cr": 2.39}}, "structure": {"cell": {"a": 5.397, "b": 17.342, "c": 8.946, "beta": 125.41}, "sites": [["Na", "4e", 0.0575, 0.0395, 0.307], ["Ba", "4e", 0.1595, 0.7148, 0.9333], ["Cr", "4e", 0.3097, 0.1215, 0.0904], ["Cr", "4e", 0.4939, 0.5795, 0.7285], ["F", "4e", 0.0869, 0.5754, 0.4993], ["F", "4e", 0.1089, 0.0815, 0.558], ["F", "4e", 0.1244, 0.208, 0.9379], ["F", "4e", 0.2835, 0.1649, 0.2733], ["F", "4e", 0.3011, 0.6626, 0.3005], ["F", "4e", 0.3209, 0.0671, 0.9044], ["F", "4e", 0.3294, 0.5806, 0.8634], ["F", "4e", 0.4992, 0.0322, 0.2478], ["F", "4e", 0.4912, 0.1871, 0.7808]], "relaxed_in": "r²SCAN+U (U = 1 eV on Cr)", "starting_structure": "a measured one from the Crystallography Open Database"}, "ground_state": {"method": "r²SCAN+U", "program": "dft", "energy_above_hull_meV_per_atom": 0, "band_gap_eV": 3.81, "magnetic_order": "antiferromagnetic", "kind_of_order_is_decided_in_this_method": false}, "notes_on_the_results": {"notes": ["The remaining notes are on the crystal's structure and ground state.", "The magnetic order is undecided, since the lowest states are too close to rank with confidence."]}, "run_times": {"this_property": ["HSE06 single point with band energies (52 atoms, 10 k-points, bands at 8 k-points, spin-polarised): 2.5 min on 32 vCPUs (Intel Xeon)."]}}